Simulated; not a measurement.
{"material": "amorphous Zn₀.₆Ho₀.₄O₁.₂ on GaN", "family": "amorphous insulators on GaN and silicon carbide", "design": {"channel": "GaN", "host": "Zn", "guest": "Ho", "share": 0.4, "nitrogen": 0}, "what": "one cell of amorphous Zn₀.₆Ho₀.₄O₁.₂", "formula": "Ho22Zn33O66", "method": "Quenched from the melt with the learned potential PET-MAD, which also gave the vibrations, and relaxed with its cell in r²SCAN (our DFT code). The gap with vibrations is from one snapshot, so its difference from the gap at rest is noisy. A gap is at Γ. It passes over one filled level for every 20 anions, and up to as many empty ones that are spread over fewer than ten atoms. The optical permittivity is from r²SCAN in VASP.", "check_against_measurements": {"summary": "Barriers for holes were compared with 18 photoemission values from three groups, mostly of simple oxides on GaN. A change of insulator within one group's values was 0.63 eV off, against 1.03 eV for predicting no change, but among the metal oxides alone it was hardly better than predicting no change. Barriers for electrons failed the same check (1.6 eV off, no better than no change), and oxynitrides, the interface's own dipole and the other properties are unchecked.", "properties": {"barrier for holes": {"bar": "missed, with an error in a change of 0.63 eV, where 0.5 was allowed and predicting no change gives 1.03", "least_change_taken_as_resolved": "0.65 eV"}}, "failed": {"barrier for electrons": "an error in a change of 1.63 eV, against a bar of 0.50 and 1.60 for predicting no change"}}, "known_limit": "Against 12 measured cases on GaN and SiC, ten of this method's conduction edges were within about 0.8 eV, as often high as low. MgO's was about 3 eV too low, and that of an oxide of Al and Ti 1.5 eV too high. So a change in the barrier for electrons between insulators was no better than predicting none. Where our DFT code holds a lanthanide's 4f shell in the core, it uses pslibrary's PAW files with an added f projector. That projector was set by agreement with VASP, so a repeat in VASP isn't wholly independent.", "caveats": ["The learned potential treated Ho as Y. DFT has Ho with its 4f shell in the core, so the edges leave out any 4f levels.", "By our own rule, a cell is partly crystallised if its cations' strongest Bragg peak is over half a perfect crystal's. Glassy ones have 0.15 to 0.4 of it, and some lie between.", "The hybrid's gaps of these glasses can miss those of real films by about 2 eV either way. Silica's is 9.9 eV against a measured 8.9 (Afanas'ev and Stesmans, 2000), and MgO's barriers on GaN are 2.3 eV for holes and 0.1 for electrons, against a measured 1.2 and 2.8 (Supardan and colleagues, 2019)."], "quench_ps": 14.7, "partly_crystallised": false, "density_g_cm3": 7.095, "optical_permittivity_zz": 3.945, "gap_ev": {"r2scan": 2.445, "hse06": 3.59, "dielectric_dependent_pbe0": 4.353, "dielectric_dependent_pbe0_with_vibrations": 4.087}, "cations": {"Ho": {"anions_around": 6.091, "median_bond_angstrom": 2.268}, "Zn": {"anions_around": 4.0, "median_bond_angstrom": 1.984}}, "largest_force_left_ev_angstrom": 0.044, "structure_from_learned_potential": {"lattice_angstrom": [[11.756, 0.0, 0.0], [0.0, 11.756, 0.0], [0.0, 0.0, 11.756]], "sites_fractional": [["Zn", 0.0083, 0.5431, 0.1012], ["Ho", 0.8739, 0.7354, 0.5049], ["Zn", 0.6911, 0.3643, 0.8252], ["Ho", 0.2585, 0.8176, 0.966], ["Zn", 0.9174, 0.8822, 0.7983], ["O", 0.4312, 0.788, 0.8751], ["O", 0.3405, 0.8255, 0.5075], ["O", 0.7325, 0.0492, 0.6032], ["Zn", 0.619, 0.8159, 0.3807], ["Zn", 0.3414, 0.0984, 0.8866], ["O", 0.417, 0.2134, 0.7915], ["Zn", 0.4049, 0.5956, 0.1066], ["O", 0.8505, 0.9438, 0.9301], ["O", 0.8954, 0.4211, 0.1822], ["Zn", 0.98, 0.0562, 0.9433], ["Ho", 0.5119, 0.6217, 0.8729], ["O", 0.5728, 0.6483, 0.0585], ["Ho", 0.9474, 0.017, 0.5786], ["O", 0.6124, 0.9851, 0.83], ["Zn", 0.1568, 0.6922, 0.1987], ["O", 0.1137, 0.6693, 0.0162], ["O", 0.0149, 0.0359, 0.7578], ["O", 0.9952, 0.2028, 0.317], ["Zn", 0.2816, 0.2818, 0.7216], ["O", 0.1672, 0.2156, 0.6218], ["O", 0.4951, 0.7662, 0.2835], ["Zn", 0.575, 0.1387, 0.3793], ["O", 0.2034, 0.7938, 0.7806], ["Zn", 0.7357, 0.9917, 0.1908], ["O", 0.6631, 0.2136, 0.7671], ["O", 0.3126, 0.2101, 0.029], ["Zn", 0.1478, 0.952, 0.7943], ["Zn", 0.6188, 0.2618, 0.1268], ["O", 0.5937, 0.9563, 0.0957], ["O", 0.804, 0.3686, 0.4569], ["O", 0.9277, 0.4139, 0.7386], ["O", 0.1185, 0.9779, 0.5152], ["O", 0.51, 0.218, 0.2524], ["Ho", 0.1765, 0.5202, 0.8933], ["Zn", 0.3775, 0.258, 0.4936], ["O", 0.551, 0.1824, 0.9995], ["Zn", 0.59, 0.7915, 0.1457], ["Zn", 0.3446, 0.8451, 0.2357], ["Ho", 0.7437, 0.245, 0.5943], ["Zn", 0.8437, 0.7043, 0.2263], ["Zn", 0.2324, 0.0594, 0.599], ["Ho", 0.6254, 0.5944, 0.6048], ["Ho", 0.5206, 0.093, 0.6738], ["Zn", 0.516, 0.917, 0.9427], ["O", 0.0013, 0.7728, 0.212], ["O", 0.3765, 0.3738, 0.6188], ["Zn", 0.9434, 0.9032, 0.2869], ["O", 0.3175, 0.7371, 0.1166], ["Ho", 0.4381, 0.3347, 0.9546], ["O", 0.2713, 0.3157, 0.3816], ["O", 0.8283, 0.592, 0.6133], ["Zn", 0.2332, 0.4692, 0.3274], ["Ho", 0.7058, 0.5142, 0.1005], ["O", 0.0618, 0.7215, 0.5483], ["O", 0.4472, 0.6339, 0.675], ["O", 0.5374, 0.4375, 0.8358], ["O", 0.5164, 0.9131, 0.6411], ["Ho", 0.429, 0.0862, 0.1343], ["Ho", 0.4952, 0.4032, 0.2947], ["O", 0.8441, 0.6068, 0.3592], ["Ho", 0.8207, 0.2765, 0.2888], ["Ho", 0.6812, 0.8669, 0.6948], ["O", 0.2683, 0.5513, 0.4769], ["O", 0.2321, 0.7559, 0.3291], ["O", 0.9359, 0.2057, 0.5803], ["O", 0.3778, 0.0994, 0.5341], ["Zn", 0.0828, 0.7071, 0.7162], ["O", 0.5582, 0.5367, 0.4336], ["Zn", 0.5221, 0.3604, 0.6845], ["O", 0.1716, 0.5572, 0.7077], ["Zn", 0.1666, 0.2731, 0.0022], ["Ho", 0.8395, 0.5779, 0.8001], ["O", 0.7374, 0.1099, 0.3194], ["Zn", 0.0008, 0.1144, 0.1871], ["Zn", 0.8991, 0.4443, 0.5769], ["O", 0.5342, 0.4101, 0.0991], ["O", 0.8799, 0.9166, 0.4296], ["Ho", 0.7144, 0.1071, 0.9225], ["O", 0.8671, 0.8578, 0.6508], ["Ho", 0.9657, 0.801, 0.0238], ["Ho", 0.0998, 0.2661, 0.4538], ["O", 0.1077, 0.5362, 0.2436], ["Ho", 0.9068, 0.3199, 0.0134], ["O", 0.6731, 0.678, 0.7784], ["Ho", 0.3717, 0.8178, 0.6905], ["O", 0.906, 0.9872, 0.1543], ["O", 0.3516, 0.526, 0.9568], ["O", 0.7746, 0.2184, 0.1019], ["O", 0.679, 0.4126, 0.2597], ["Zn", 0.9674, 0.4973, 0.3226], ["O", 0.3732, 0.5336, 0.256], ["O", 0.5646, 0.2296, 0.5228], ["Zn", 0.4054, 0.9652, 0.4342], ["O", 0.0667, 0.4208, 0.0047], ["O", 0.7299, 0.822, 0.2452], ["O", 0.2975, 0.0069, 0.7488], ["O", 0.3529, 0.9979, 0.2759], ["Zn", 0.1184, 0.5665, 0.5376], ["O", 0.8573, 0.6384, 0.0737], ["O", 0.0979, 0.924, 0.9594], ["O", 0.0327, 0.4417, 0.4709], ["Ho", 0.0169, 0.2492, 0.7465], ["O", 0.6801, 0.7593, 0.5234], ["O", 0.0413, 0.1769, 0.045], ["Ho", 0.3915, 0.6672, 0.4033], ["O", 0.5711, 0.9752, 0.4056], ["Zn", 0.1732, 0.8303, 0.4637], ["O", 0.8842, 0.1956, 0.8751], ["Zn", 0.3239, 0.5299, 0.6343], ["O", 0.6763, 0.4189, 0.6585], ["Zn", 0.7324, 0.9981, 0.4463], ["Zn", 0.7188, 0.4998, 0.3944], ["O", 0.1794, 0.3275, 0.8404], ["O", 0.9588, 0.7182, 0.8317], ["O", 0.7744, 0.4465, 0.9381], ["O", 0.3646, 0.9764, 0.9942]]}, "structure_after_r2scan": {"lattice_angstrom": [[11.672, 0.206, 0.088], [0.206, 11.531, -0.083], [0.088, -0.083, 11.903]], "sites_fractional": [["Zn", 0.0099, 0.5459, 0.1059], ["Ho", 0.8773, 0.7315, 0.5062], ["Zn", 0.7086, 0.3639, 0.8187], ["Ho", 0.2609, 0.8175, 0.9684], ["Zn", 0.9122, 0.8784, 0.8024], ["O", 0.4303, 0.7916, 0.8732], ["O", 0.3393, 0.8255, 0.5116], ["O", 0.7279, 0.047, 0.6011], ["Zn", 0.6187, 0.8103, 0.3811], ["Zn", 0.3394, 0.0998, 0.8873], ["O", 0.4162, 0.2122, 0.7944], ["Zn", 0.4064, 0.5898, 0.1052], ["O", 0.8476, 0.9486, 0.9333], ["O", 0.9024, 0.4163, 0.184], ["Zn", 0.9771, 0.0595, 0.9394], ["Ho", 0.514, 0.6225, 0.871], ["O", 0.5724, 0.6524, 0.0523], ["Ho", 0.9434, 0.0126, 0.5841], ["O", 0.6136, 0.9857, 0.8273], ["Zn", 0.1621, 0.6912, 0.2], ["O", 0.1172, 0.6728, 0.0185], ["O", 0.0109, 0.0337, 0.7586], ["O", 0.9946, 0.1974, 0.3125], ["Zn", 0.2788, 0.2831, 0.7212], ["O", 0.1631, 0.2201, 0.6221], ["O", 0.4963, 0.7614, 0.2844], ["Zn", 0.5714, 0.1356, 0.3711], ["O", 0.205, 0.7837, 0.7874], ["Zn", 0.7355, 0.9901, 0.1875], ["O", 0.6617, 0.2149, 0.7597], ["O", 0.3141, 0.2185, 0.0329], ["Zn", 0.1436, 0.946, 0.8005], ["Zn", 0.62, 0.2637, 0.1233], ["O", 0.5904, 0.9577, 0.0952], ["O", 0.7998, 0.3671, 0.4514], ["O", 0.9202, 0.4132, 0.7332], ["O", 0.1165, 0.9858, 0.516], ["O", 0.5114, 0.2222, 0.2476], ["Ho", 0.1734, 0.5257, 0.8919], ["Zn", 0.3808, 0.261, 0.4961], ["O", 0.553, 0.183, 0.9987], ["Zn", 0.5873, 0.7942, 0.1473], ["Zn", 0.3454, 0.849, 0.2362], ["Ho", 0.7369, 0.245, 0.584], ["Zn", 0.8478, 0.705, 0.2307], ["Zn", 0.2306, 0.0597, 0.606], ["Ho", 0.6253, 0.5934, 0.6022], ["Ho", 0.5228, 0.094, 0.6692], ["Zn", 0.5171, 0.9196, 0.9406], ["O", 0.0039, 0.7713, 0.2119], ["O", 0.381, 0.3723, 0.6261], ["Zn", 0.9466, 0.9066, 0.2902], ["O", 0.3185, 0.7392, 0.1184], ["Ho", 0.44, 0.3373, 0.9566], ["O", 0.2666, 0.3076, 0.3878], ["O", 0.8272, 0.5923, 0.6131], ["Zn", 0.2356, 0.462, 0.3299], ["Ho", 0.7057, 0.5212, 0.0954], ["O", 0.0636, 0.7188, 0.5504], ["O", 0.4497, 0.6328, 0.6802], ["O", 0.5481, 0.4348, 0.8454], ["O", 0.5127, 0.9125, 0.6447], ["Ho", 0.4285, 0.09, 0.1328], ["Ho", 0.5023, 0.408, 0.2934], ["O", 0.8498, 0.6076, 0.3616], ["Ho", 0.821, 0.2748, 0.2849], ["Ho", 0.6798, 0.8634, 0.6924], ["O", 0.2719, 0.5494, 0.4783], ["O", 0.2324, 0.7627, 0.3293], ["O", 0.9309, 0.2023, 0.5807], ["O", 0.3768, 0.0996, 0.542], ["Zn", 0.0835, 0.7059, 0.7151], ["O", 0.5574, 0.5413, 0.4335], ["Zn", 0.5226, 0.3587, 0.7006], ["O", 0.1691, 0.5497, 0.7066], ["Zn", 0.1661, 0.2783, 0.0001], ["Ho", 0.8389, 0.5806, 0.7967], ["O", 0.7376, 0.1078, 0.3168], ["Zn", 0.0026, 0.1115, 0.1784], ["Zn", 0.8952, 0.439, 0.5717], ["O", 0.531, 0.4172, 0.1005], ["O", 0.8842, 0.9129, 0.4333], ["Ho", 0.7133, 0.11, 0.9145], ["O", 0.8675, 0.8525, 0.6551], ["Ho", 0.9662, 0.8041, 0.0287], ["Ho", 0.0985, 0.2517, 0.4526], ["O", 0.1121, 0.5339, 0.2443], ["Ho", 0.9077, 0.3231, 0.0146], ["O", 0.6708, 0.6799, 0.7749], ["Ho", 0.3698, 0.8182, 0.6932], ["O", 0.908, 0.9815, 0.1536], ["O", 0.3495, 0.5281, 0.9521], ["O", 0.7778, 0.2208, 0.1015], ["O", 0.6823, 0.4224, 0.253], ["Zn", 0.9729, 0.4893, 0.3213], ["O", 0.3711, 0.5337, 0.257], ["O", 0.562, 0.2285, 0.5138], ["Zn", 0.404, 0.9665, 0.4371], ["O", 0.0632, 0.4272, 0.0002], ["O", 0.7269, 0.8229, 0.2454], ["O", 0.2895, 0.005, 0.7539], ["O", 0.3615, 0.0034, 0.278], ["Zn", 0.119, 0.555, 0.54], ["O", 0.8569, 0.6408, 0.0781], ["O", 0.0968, 0.9241, 0.963], ["O", 0.0331, 0.4331, 0.4688], ["Ho", 0.0132, 0.2497, 0.7441], ["O", 0.6823, 0.7588, 0.5228], ["O", 0.042, 0.1777, 0.0398], ["Ho", 0.3877, 0.6682, 0.4018], ["O", 0.5714, 0.9734, 0.4109], ["Zn", 0.1709, 0.8311, 0.4676], ["O", 0.8793, 0.2027, 0.8735], ["Zn", 0.3263, 0.5326, 0.6341], ["O", 0.6746, 0.4184, 0.6564], ["Zn", 0.733, 0.9963, 0.4442], ["Zn", 0.7202, 0.5073, 0.3881], ["O", 0.1713, 0.3256, 0.8389], ["O", 0.9606, 0.7131, 0.8361], ["O", 0.7791, 0.4533, 0.9356], ["O", 0.3616, 0.9798, 0.9965]]}, "run_times": ["r²SCAN and HSE06 on the channel's crystal in our DFT code (4 atoms): 11 s on 16 vCPUs (Intel Xeon).", "melt, quench and vibrations of the glass with PET-MAD, 6 runs (121 atoms): 2,553 to 4,402 s each on 4 vCPUs (AMD EPYC).", "r²SCAN relaxation of the glass in our DFT code, 6 runs (121 atoms): 184 to 1,174 s each on 16 vCPUs (AMD EPYC, Intel Xeon).", "levels of the glass in our DFT code, once with HSE06 and twice with dielectric-dependent PBE0, 6 runs (121 atoms): 358 to 782 s each on 16 vCPUs (AMD EPYC, Intel Xeon).", "melt and quench of the insulator on the channel with PET-MAD, 10 runs (298 atoms): 1,143 to 1,943 s each on 16 vCPUs (AMD EPYC).", "r²SCAN relaxation of the stack in our DFT code, 10 runs (388 atoms): 489 to 1,181 s each on 16 vCPUs (AMD EPYC, Intel Xeon)."]}